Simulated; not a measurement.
{"formula": "Cs8O3Cl2", "space_group": "C2/m", "property": "relaxed structure and formation energy", "method": {"name": "r²SCAN+rVV10", "program": "dft"}, "notes": ["The hull is built from a list of measured and predicted phases of these elements, in the same method. Most of those were relaxed by a learned potential and then loosely by DFT, which in a few left the potential's cell as it was.", "A label such as Cs1 counts that element's sites, in the structure's order.", "The formation energy is relative to bcc Cs, O₂ molecules and Cl₂ molecules.", "Our list of phases has no other structure of this formula, so none was compared.", "The gap in r²SCAN+rVV10 is typically 20 to 30% too narrow, by our tests."], "values": {"formation_energy_eV_per_atom": -1.515, "energy_above_hull_meV_per_atom": 47, "cohesive_energy_eV_per_atom": 2.85, "band_gap_eV": 1.36, "gap_is_direct": false, "least_direct_gap_eV": 1.4, "density_g_per_cm3": 4.0, "volume_Å3_per_atom": 37.76, "magnetic_order": "none", "dimensions_of_bonding": 3, "is_polar": false, "nearest_neighbours_Å": {"Cs–O": 2.78, "Cs–Cl": 3.44}, "neighbours": {"Cs1": "3 O (2 at 2.96 and 1 at 2.97 Å) and 1 Cl at 3.56 Å [CsO₃Cl, with angles of 95, 96 and 164°]", "Cs2": "2 O at 2.79 Å (93° apart) and 1 Cl at 3.44 Å [CsO₂Cl, with angles of 93 and 121°]", "Cs3": "2 O at 2.78 and 2.88 Å (101° apart) and 2 Cl at 3.44 and 3.48 Å [CsO₂Cl₂, with angles of 95 to 128°]", "O1": "6 Cs (4 at 2.78 and 2 at 2.97 Å)", "O2": "6 Cs (2 at 2.79, 2 at 2.88 and 2 at 2.96 Å)", "Cl": "6 Cs (3 at 3.44, 2 at 3.48 and 1 at 3.56 Å)"}, "shortest_distances_of_other_pairs_Å": {"Cs–Cs": 3.8}, "lowest_mixture_of_other_formulas": [{"formula": "Cs3OCl", "space_group": "Pnma", "share_of_atoms": 0.769, "formation_energy_eV_per_atom": -1.672, "structure_is_from": "the Materials Project"}, {"formula": "Cs2O", "space_group": "R-3m", "share_of_atoms": 0.231, "formation_energy_eV_per_atom": -1.195, "structure_is_from": "the Materials Project"}], "energy_above_that_mixture_meV_per_atom": 47}, "structure": {"cell": {"a": 16.107, "b": 8.472, "c": 7.536, "beta": 107.31}, "sites": [["Cs", "4i", 0.1003, 0, 0.401], ["Cs", "4i", 0.3814, 0, 0.5043], ["Cs", "8j", 0.0985, 0.2253, 0.8847], ["O", "2a", 0, 0, 0], ["O", "4h", 0, 0.2604, 0.5], ["Cl", "4i", 0.2702, 0, 0.8295]], "relaxed_in": "r²SCAN+rVV10", "before_relaxation": {"source": "a guess, made by putting other elements into a known structure and scaling its cell", "space_group": "C2/m", "cell": {"a": 16.988, "b": 8.814, "c": 7.518, "beta": 107.9}, "sites": [["Cs", "4i", 0.0934, 0, 0.3956], ["Cs", "4i", 0.3919, 0, 0.5126], ["Cs", "8j", 0.0951, 0.2176, 0.8806], ["O", "2a", 0, 0, 0], ["O", "4h", 0, 0.2616, 0.5], ["Cl", "4i", 0.2722, 0, 0.8348]]}}, "notes_on_the_results": {"notes": ["DFT reaches this structure both by itself and after a learned potential has taken the relaxation's first steps. No distortion of lower symmetry was looked for, except any that an order of spins or orbitals brings, so the crystal may be unstable against one.", "No moments survive from a start with parallel spins.", "The band gap is indirect, from the zone-boundary point k = (0.5, 0.5, 0) to Γ. The least direct gap lies at Γ. Here k is in the reciprocal axes of the conventional cell."], "on_the_method": {"known_error": "On compounds with a large volume per atom in our tests, it missed measured formation enthalpies by 0.06 eV per atom and volumes by 1.7% on average. Its competing phases and elements may have used any of our builds. Put on one zero, their energies agreed within 0.13 meV per atom in nine of ten, but about one magnetic run in fifty ended in another state."}}, "run_times": {"relaxation_and_ground_state": ["The learned potential PET-MAD, first guess at the structure, which DFT may not use (13 atoms): 10 s on 4 vCPUs (AMD EPYC).", "r²SCAN+rVV10 single point (13 atoms, 24 k-points, spin-polarised): 28 s on 4 vCPUs (Intel Xeon).", "r²SCAN+rVV10 single point (13 atoms, 24 k-points, spin-polarised): 10 s on 16 vCPUs (Intel Xeon).", "r²SCAN+rVV10 relaxation, 3 runs (13 atoms): from 9 s (16 k-points, 5 steps) to 19 s (24 k-points, 7 steps) on 16 vCPUs (Intel Xeon), summing to 41 s.", "r²SCAN+rVV10 single point with band energies, 3 runs (13 atoms, 24 k-points): from 6 s (bands at 15 k-points) to 47 s (bands at 65 k-points) on 16 vCPUs (Intel Xeon), summing to 61 s.", "Together these used 32 vCPU-minutes."]}}